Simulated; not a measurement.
{"formula": "C10H6CoN6NaO8", "space_group": "P-1", "property": "Bader charges", "method": {"name": "r²SCAN+rVV10, with Bader's analysis of the density", "program": "our DFT code", "known_error": "In our tests on over 100 crystals, our DFT code's and VASP's mean charges of an element differed by 0.01 e in the median, and by about 0.3 e at most, in perchlorates, where our DFT code's match a calculation with all the electrons."}, "notes": ["Sites are numbered by element in the order of the structure's list, and are given only where an element's atoms differ by 0.05 e or more.", "A Bader charge is not an oxidation state: in a salt it's usually smaller, and in an alloy it also counts how the atoms share the space.", "Our own script averages the atoms' charges, and gives any maximum of the density on a bond between two like atoms of a non-metal or metalloid to those atoms.", "The remaining notes are on the crystal's structure and ground state.", "The gap in r²SCAN+rVV10 is typically 20 to 30% too narrow, by our tests."], "structure": {"cell": {"a": 6.057, "b": 7.029, "c": 8.81, "alpha": 98.58, "beta": 100.79, "gamma": 112.69}, "sites": [["Na", "1a", 0, 0, 0], ["Co", "1f", 0.5, 0, 0.5], ["C", "2i", 0.0483, 0.6124, 0.3449], ["C", "2i", 0.0748, 0.5786, 0.7719], ["C", "2i", 0.2644, 0.4943, 0.1322], ["C", "2i", 0.3573, 0.1494, 0.7434], ["C", "2i", 0.3896, 0.6863, 0.2446], ["O", "2i", 0.2456, 0.1708, 0.8433], ["O", "2i", 0.2751, 0.9884, 0.6235], ["O", "2i", 0.3084, 0.2857, 0.4319], ["O", "2i", 0.3429, 0.107, 0.2247], ["N", "2i", 0.033, 0.3605, 0.1242], ["N", "2i", 0.2811, 0.7402, 0.3525], ["N", "2i", 0.3655, 0.1501, 0.3702], ["H", "2i", 0.0364, 0.3364, 0.569], ["H", "2i", 0.2643, 0.6852, 0.7795], ["H", "2i", 0.3509, 0.4457, 0.0464]], "relaxed_in": "r²SCAN+rVV10", "starting_structure": "a measured one from the Crystallography Open Database"}, "values": {"mean_charges_e": {"Na": 0.9, "Co": 1.36, "C": 0.81, "O": -0.88, "N": -0.69, "H": 0.14}, "charges_of_unlike_sites_e": {"C1": 0.53, "C2": 0.61, "C3": 0.6, "C4": 1.77, "C5": 0.52, "O1": -1.26, "O2": -1.15, "O3": -0.51, "O4": -0.59, "N1": -1.28, "N2": -1.28, "N3": 0.48}, "mean_basin_volumes_Å3": {"Na": 8.5, "Co": 7.3, "C": 8.2, "O": 15.7, "N": 11.4, "H": 5.4}}, "ground_state": {"method": "r²SCAN+rVV10", "program": "our DFT code", "energy_above_hull_meV_per_atom": 346, "magnetic_order": "none"}, "run_times": {"this_property": ["Our DFT code, r²SCAN+rVV10 single point with Bader charges (32 atoms, 120 k-points): 26 s on 16 vCPUs (AMD EPYC)."]}}